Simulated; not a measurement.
{"formula": "MnSnRuO6", "space_group": "P4_2nm", "property": "infrared spectrum", "method": {"name": "PBEsol+U (U = 3.9 eV on Mn and 3.5 eV on Ru), from the harmonic vibrations at Γ and the Born charges", "program": "dft", "known_error": "In our tests of r²SCAN on 200 measured infrared and Raman lines of 41 crystals, half of the frequencies were within 1.6% and nine in ten within 7%, soft ones worst, but no intensity was compared with a measurement; none of those tests was on a magnet or was in PBEsol+U."}, "notes": ["By symmetry, the optical modes are 3B1 + 9B2, seen in Raman spectra alone; 8A1 + 14E, seen in both Raman and infrared spectra; and 3A2, seen in neither.", "Only a few kinds of bond are examined in naming a mode's motion, so it may also stretch others.", "The lines are at their harmonic, transverse frequencies. Stability away from Γ wasn't calculated. Intensities are areas, averaged over directions and for a mole of the formula as it's written. A relative one has the largest as 100, and is null where symmetry forbids the line. Brackets give the direction of the field that is absorbed. Only the main shares of the kinetic energy are given.", "The values leave out spin–orbit coupling.", "The remaining notes are on the crystal's structure and ground state.", "The magnetic orders were compared without spin–orbit coupling, which is strong on Ru, and can change which is lowest.", "r²SCAN+U can choose the wrong magnetic order, or give one to a crystal that really has none."], "caution": "Some of these results are doubtful; see the notes after them.", "structure": {"cell": {"a": 4.574, "c": 9.219}, "sites": [["Mn", "2a", 0, 0, 0], ["Sn", "2a", 0, 0, 0.3329], ["Ru", "2a", 0, 0, 0.6663], ["O", "4c", 0.1839, 0.1839, 0.8387], ["O", "4c", 0.2007, 0.2007, 0.5031], ["O", "4c", 0.1961, 0.1961, 0.1583]], "relaxed_in": "r²SCAN+U (U = 1.7 eV on Mn)", "starting_structure": "a calculated one from the Alexandria database"}, "values": {"infrared_active_lines": 22, "strongest_line_cm-1": 523, "its_intensity_km_per_mol": 2877, "total_intensity_km_per_mol": 9814, "highest_polar_longitudinal_frequency_cm-1": 731, "lines": [{"frequency_cm-1": 116, "symmetry": "B1", "relative_intensity": null, "raman_active": true, "kinetic_energy": "O 100%"}, {"frequency_cm-1": 117, "symmetry": "E (⊥ c)", "relative_intensity": 0, "raman_active": true, "kinetic_energy": "Sn 77%"}, {"frequency_cm-1": 161, "symmetry": "E (⊥ c)", "relative_intensity": 0, "raman_active": true, "kinetic_energy": "Ru 47%, Mn 27%, O 24%"}, {"frequency_cm-1": 175, "symmetry": "B2", "relative_intensity": null, "raman_active": true, "kinetic_energy": "Sn 59%, Ru 24%"}, {"frequency_cm-1": 200, "symmetry": "E (⊥ c)", "relative_intensity": 12, "raman_active": true, "kinetic_energy": "Sn 50%, O 36%"}, {"frequency_cm-1": 209, "symmetry": "A2", "relative_intensity": null, "raman_active": false, "kinetic_energy": "O 100%"}, {"frequency_cm-1": 243, "symmetry": "A2", "relative_intensity": null, "raman_active": false, "kinetic_energy": "O 100%"}, {"frequency_cm-1": 258, "symmetry": "B2", "relative_intensity": null, "raman_active": true, "kinetic_energy": "Ru 54%, Sn 27%, O 19%"}, {"frequency_cm-1": 259, "symmetry": "E (⊥ c)", "relative_intensity": 1, "raman_active": true, "kinetic_energy": "O 66%, Ru 18%"}, {"frequency_cm-1": 280, "symmetry": "A1 (∥ c)", "relative_intensity": 4, "raman_active": true, "kinetic_energy": "Sn 61%, Ru 27%"}, {"frequency_cm-1": 289, "symmetry": "E (⊥ c)", "relative_intensity": 0, "raman_active": true, "kinetic_energy": "O 65%, Ru 20%"}, {"frequency_cm-1": 295, "symmetry": "E (⊥ c)", "relative_intensity": 17, "raman_active": true, "kinetic_energy": "O 67%, Ru 30%"}, {"frequency_cm-1": 313, "symmetry": "B1", "relative_intensity": null, "raman_active": true, "kinetic_energy": "O 100%"}, {"frequency_cm-1": 317, "symmetry": "B2", "relative_intensity": null, "raman_active": true, "kinetic_energy": "Mn 67%, O 24%"}, {"frequency_cm-1": 324, "symmetry": "E (⊥ c)", "relative_intensity": 7, "raman_active": true, "kinetic_energy": "Mn 57%, O 30%"}, {"frequency_cm-1": 341, "symmetry": "E (⊥ c)", "relative_intensity": 29, "raman_active": true, "kinetic_energy": "Mn 61%, O 16%"}, {"frequency_cm-1": 349, "symmetry": "B1", "relative_intensity": null, "raman_active": true, "kinetic_energy": "O 100%"}, {"frequency_cm-1": 366, "symmetry": "A2", "relative_intensity": null, "raman_active": false, "kinetic_energy": "O 100%"}, {"frequency_cm-1": 367, "symmetry": "A1 (∥ c)", "relative_intensity": 0, "raman_active": true, "kinetic_energy": "Mn 64%, Ru 31%"}, {"frequency_cm-1": 478, "symmetry": "E (⊥ c)", "relative_intensity": 13, "raman_active": true, "kinetic_energy": "O 93%", "motion": "stretches Mn–O"}, {"frequency_cm-1": 505, "symmetry": "E (⊥ c)", "relative_intensity": 4, "raman_active": true, "kinetic_energy": "O 94%", "motion": "stretches Ru–O and Mn–O"}, {"frequency_cm-1": 523, "symmetry": "A1 (∥ c)", "relative_intensity": 100, "raman_active": true, "kinetic_energy": "O 70%, Mn 17%", "motion": "stretches Mn–O"}, {"frequency_cm-1": 536, "symmetry": "E (⊥ c)", "relative_intensity": 54, "raman_active": true, "kinetic_energy": "O 95%", "motion": "stretches Ru–O"}, {"frequency_cm-1": 544, "symmetry": "B2", "relative_intensity": null, "raman_active": true, "kinetic_energy": "O 96%", "motion": "stretches Mn–O and Ru–O"}, {"frequency_cm-1": 553, "symmetry": "E (⊥ c)", "relative_intensity": 4, "raman_active": true, "kinetic_energy": "O 94%"}, {"frequency_cm-1": 553, "symmetry": "A1 (∥ c)", "relative_intensity": 4, "raman_active": true, "kinetic_energy": "O 97%", "motion": "stretches Ru–O and Mn–O"}, {"frequency_cm-1": 583, "symmetry": "E (⊥ c)", "relative_intensity": 41, "raman_active": true, "kinetic_energy": "O 95%", "motion": "stretches Mn–O and Ru–O"}, {"frequency_cm-1": 585, "symmetry": "A1 (∥ c)", "relative_intensity": 0, "raman_active": true, "kinetic_energy": "O 99%"}, {"frequency_cm-1": 615, "symmetry": "B2", "relative_intensity": null, "raman_active": true, "kinetic_energy": "O 82%", "motion": "stretches Ru–O and Mn–O"}, {"frequency_cm-1": 621, "symmetry": "B2", "relative_intensity": null, "raman_active": true, "kinetic_energy": "O 87%", "motion": "stretches Ru–O"}, {"frequency_cm-1": 630, "symmetry": "A1 (∥ c)", "relative_intensity": 1, "raman_active": true, "kinetic_energy": "O 99%", "motion": "stretches Mn–O and Ru–O"}, {"frequency_cm-1": 654, "symmetry": "E (⊥ c)", "relative_intensity": 49, "raman_active": true, "kinetic_energy": "O 91%"}, {"frequency_cm-1": 655, "symmetry": "B2", "relative_intensity": null, "raman_active": true, "kinetic_energy": "O 95%", "motion": "stretches Mn–O"}, {"frequency_cm-1": 694, "symmetry": "B2", "relative_intensity": null, "raman_active": true, "kinetic_energy": "O 88%", "motion": "stretches Ru–O and Mn–O"}, {"frequency_cm-1": 709, "symmetry": "A1 (∥ c)", "relative_intensity": 0, "raman_active": true, "kinetic_energy": "O 99%"}, {"frequency_cm-1": 729, "symmetry": "A1 (∥ c)", "relative_intensity": 0, "raman_active": true, "kinetic_energy": "O 100%", "motion": "stretches Ru–O"}, {"frequency_cm-1": 752, "symmetry": "B2", "relative_intensity": null, "raman_active": true, "kinetic_energy": "O 100%", "motion": "stretches Ru–O"}]}, "ground_state": {"method": "r²SCAN+U", "program": "dft", "energy_above_hull_meV_per_atom": 46, "magnetic_order": "ferrimagnetic"}, "notes_on_the_results": {"notes": ["In r²SCAN+U the gap is under 0.3 eV, so the crystal was relaxed again in PBEsol+U, with a U of 3.9 eV on Mn and 3.5 eV on Ru. These results are for that crystal, and the structure that is given is the one from which it began. The new cell is 0.3% smaller, and its gap on the k-mesh is 0.64 eV.", "The Born charges, as means over directions and each element's atoms, are 4.56 for Mn, 4.83 for Sn, 4.51 for Ru and −2.32 for O. A line's dipole needn't follow from the mean Born charges, since their principal values run from 3.43 to 5.34 for Mn, from 2.06 to 6.73 for Ru and from −4.59 to −1.05 for O.", "The remaining notes are on the crystal's structure and ground state.", "The crystal has moments on Ru, which has no U, and in our tests on such compounds so narrow a gap in r²SCAN+U was typically a seventh of HSE06's."]}, "run_times": {"this_property": ["PBEsol+U single point, 6 runs (18 atoms, spin-polarised): from 17 s (32 k-points, light settings) to 59 s (256 k-points) on 4 vCPUs (Intel Xeon), summing to 3.3 min.", "PBEsol+U search for the lowest filling of the orbitals, 2 runs (18 atoms, 16 k-points, spin-polarised, light settings): 16 to 70 s each on 4 vCPUs (Intel Xeon).", "PBEsol+U relaxation (18 atoms, 100 k-points, spin-polarised, 6 steps): 20 s on 16 vCPUs (Intel Xeon).", "PBEsol+U single point with band energies (18 atoms, 192 k-points, bands at 74 k-points, spin-polarised): 26 s on 16 vCPUs (Intel Xeon).", "PBEsol+U single point with band energies, 2 runs (18 atoms, 192 k-points, spin-polarised): 62 s (bands at 20 k-points) and 62 s (bands at 14 k-points) on 4 vCPUs (Intel Xeon).", "PBEsol+U DFPT Γ-point phonons, permittivity and Born charges with their ground state (18 atoms, 128 k-points, further k-points of its own for the field's response, spin-polarised): 2.1 min on 16 vCPUs (Intel Xeon).", "Together these used 73 vCPU-minutes."]}}